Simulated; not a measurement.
{"formula": "Sc5Ir4Ag", "space_group": "P4/mmm", "property": "surface energy and work function", "of": {"face": "(0 0 1)", "terminations": ["Sc, with Ir at 1.60 Å, Sc at 3.29 Å, Ir at 4.92 Å, Sc at 6.56 Å, Ir at 8.20 Å, Sc at 9.83 Å and Ir at 11.52 Å beneath it as cut", "Ag, with Sc at 1.98 Å beneath it as cut"]}, "method": {"name": "r²SCAN on a slab", "program": "dft", "known_error": "In our r²SCAN tests, work functions were 0.2 eV too low on average and up to 0.7 (37 faces of 16 crystals), and five elements' mean surface energies within 21% of measurement; compounds' are untested."}, "notes": ["The surface stress is rough: in our test on one face of a metal, it went from 0.8 to 1.9 N/m with the mesh and the thickness.", "The cut breaks 39.6 Sc–Ag (2.99 Å) bonds per nm², for the two new faces together.", "The slab's two sides differ, so its energy and stress are their means, and any pair of numbers is in the order of the terminations.", "The slab is bare and stoichiometric. A learned potential (PET-OMat) chose its cut and starting positions, from which r²SCAN relaxed it, with its middle held. A reconstruction may have been missed, and no other thickness was tried.", "The values leave out spin–orbit coupling."], "caution": "Some of these results are doubtful; see the notes after them.", "values": {"mean_surface_energy_J_per_m2": 1.22, "work_function_eV": [3.93, 3.89], "mean_tensile_surface_stress_averaged_over_directions_N_per_m": 1.6, "outer_atoms_move_out_from_slab_middle_A": [{"Sc": -0.06}, {"Ag": 0.04}]}, "structure": {"cell": {"a": 3.179, "c": 17.065}, "sites": [["Sc", "1a", 0, 0, 0], ["Sc", "2g", 0, 0, 0.1916], ["Sc", "2g", 0, 0, 0.3843], ["Ir", "2h", 0.5, 0.5, 0.0963], ["Ir", "2h", 0.5, 0.5, 0.2906], ["Ag", "1d", 0.5, 0.5, 0.5]], "relaxed_in": "r²SCAN", "starting_structure": "a calculated one from the Open Quantum Materials Database", "slab": {"atoms": 10, "thickness_A": 17.1, "surface_cell": {"a": 3.18, "b": 3.18, "gamma": 90.0}}}, "ground_state": {"method": "r²SCAN", "program": "dft", "energy_above_hull_meV_per_atom": 0, "magnetic_order": "none"}, "notes_on_the_results": {"notes": ["The final run, on a finer mesh than the relaxation's, leaves forces of up to 0.11 eV/Å, so the moves are rough."]}, "run_times": {"this_property": ["The learned potential PET-OMat, first guess at the structure, which DFT may not use (10 atoms): 11 s on 4 vCPUs (AMD EPYC).", "The learned potential PET-OMat, screening and relaxations of candidate slabs, 3 runs (at most 112 atoms): from 26 s (1 face) to 1.9 min (15 faces) on 16 vCPUs, summing to 3.3 min.", "r²SCAN relaxation in a fixed cell, 4 runs (cell with vacuum): from 19 s (10 atoms, 144 k-points, 4 steps) to 2.7 min (40 atoms, 36 k-points, 7 steps) on 16 vCPUs, summing to 5.7 min.", "r²SCAN single point (10 atoms, 289 k-points, cell with vacuum): 70 s on 4 vCPUs (Intel Xeon).", "r²SCAN single point, 6 runs: from 23 s (10 atoms, 1,156 k-points) to 3.0 min (40 atoms, 68 k-points, cell with vacuum) on 16 vCPUs (Intel Xeon), summing to 9.6 min.", "Together these used 5.0 vCPU-hours.", "These runs were for 4 cuts of its faces together."]}}